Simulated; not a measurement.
{"material": "amorphous SiO₂/largely crystalline HfO₂ with an oxide layer of 75% Be and 25% Th", "family": "dipole layers between amorphous silica and largely crystalline hafnia", "design": {"dopant": "Be", "codopant": "Th", "share": 25}, "added_cations_1e14_per_cm2": {"Be": 5.44, "Th": 1.81}, "method": "Learned potentials made this structure. NEP89 quenched the two films, and PET-MAD relaxed them, and then, with every mass set to 25 u, melted the middle of the stack at 5000 K, held it at 3200 K for 4.5 ps, cooled it to 1400 K in 9 ps and then to 100 K, and relaxed it. r²SCAN at 500 eV (PAW, Γ point, dipole correction) then relaxed it for up to 12 steps, towards 0.12 eV/Å. Atoms tagged 0 stayed where the potentials put them, and those tagged 2 moved as one body. The undoped stacks' and crystalline oxides' values were calculated beforehand in the DFT code, with the same PAW files. A threshold shift is the vacuum step of a blank, which is the same stack with a layer of HfO₂, less this stack's.", "check_against_measurements": "This method missed its check: for six elements, differences between mean shifts were 0.32 V off, where 0.25 was allowed and predicting no change gives 0.44. That supports a large change's direction, and not its size. The other quantities are unchecked. No measured shift was compared for Be. No measured shift was compared for Th.", "limits": "There is no silicon channel, gate metal or fixed charge, and the layer was put at the interface by hand. The potentials have no explicit long-range electrostatics. PET-MAD's energies favour large dipoles more than r²SCAN's do, so it probably exaggerates differences between layers. The slab's free faces can set its gap. The melt's height is fixed by an assumed volume for each oxide, which the added thickness mostly repeats.", "note": "This is one small glass. Its step scatters from glass to glass by 0.6 to 1.2 V, depending on the layer, so only the mean of many is a prediction. A state's shares are as the DFT code divides it among the atoms, and another division would give other shares.", "zero_of_the_shifts": "The blank only adds HfO₂ to HfO₂, which should shift nothing, yet its vacuum step lies 0.26 ± 0.05 V from that of the stack with no layer, for an unknown cause. So the zero of these shifts is unsure by about that much, and those from the blank were mostly more negative than the measured ones. This layer's mean shift is negative from the blank and positive from the stack with no layer, so the calculation doesn't show which way it moves a threshold.", "threshold_shift_of_all_cells_V": {"mean": -0.109, "standard_error": 0.065, "cells": 127, "mean_from_the_stack_with_no_layer": 0.157}, "r2SCAN": {"vacuum_step_hafnia_less_silica_eV": -1.092, "slab_gap_eV": 3.908, "highest_filled_state_shares": {"Si": 0.0, "O": 0.96, "Hf": 0.04, "Be": 0.0, "Th": 0.0}, "lowest_empty_state_shares": {"Si": 0.01, "O": 0.32, "Hf": 0.31, "Be": 0.0, "Th": 0.36}, "threshold_shift_V": -0.774, "largest_force_left_eV_per_angstrom": 0.096, "dopants": {"Be": {"effective_coordination_number": 3.1, "oxygen_bond_angstrom": 1.57, "share_of_its_oxygens_on_Si": 0.61, "share_of_its_oxygens_on_Hf": 0.5}, "Th": {"effective_coordination_number": 6.74, "oxygen_bond_angstrom": 2.413, "share_of_its_oxygens_on_Si": 0.29, "share_of_its_oxygens_on_Hf": 0.79}}, "Si_O_Si_bridges": 39, "oxygens_on_one_Si": 18, "O_O_bonds": 0}, "structure_from_the_learned_potentials": {"cell_angstrom": [10.5, 10.5, 28.0], "elements": "Si O O O O Si O Si O O O O O O O O Si O O O O Si Si O Si Si Si Si O O O O O O O O O Si O O O Si Si O O O Si O Si Si Si Si O O Si O O O O O O O Si Si O O Si Si O Si O O O O O O O Hf O O O O O O Hf Hf Hf Hf Hf Hf Hf O O Hf Hf Hf Hf Hf Hf Hf Hf Hf Hf O O O O O Hf O O O Hf O O Hf O O O O O O O O O O O O O Hf O O Hf O O O O O Hf O O O O O Be O O O Be Be Th Be O O O Th Be O O O Be O", "tags": "000001100110010111111111100010001000000110111110011101001001010011111110221112121112121112222121111112212212211121221112221222122211222211122112111111111111111111", "positions_angstrom": [[9.438, 1.567, 7.259], [3.667, 6.087, 7.418], [10.252, 8.343, 5.638], [7.912, 2.169, 7.411], [0.241, 3.894, 8.54], [2.534, 8.267, 12.647], [1.807, 5.827, 18.318], [0.986, 3.529, 7.166], [6.335, 0.138, 7.173], [6.044, 6.795, 11.914], [5.045, 0.921, 11.423], [3.45, 8.221, 8.941], [4.907, 9.695, 5.281], [1.358, 2.246, 10.756], [9.073, 8.654, 8.137], [1.98, 1.228, 13.029], [9.627, 4.383, 12.395], [7.64, 0.785, 11.142], [1.263, 5.689, 9.949], [7.227, 0.163, 15.133], [3.316, 9.616, 12.159], [6.218, 7.545, 10.52], [8.879, 0.186, 11.997], [0.017, 3.023, 13.013], [10.383, 5.066, 9.543], [6.342, 1.71, 7.528], [2.511, 9.424, 8.351], [1.383, 8.343, 5.842], [2.456, 7.315, 11.409], [2.467, 2.821, 7.289], [5.47, 8.047, 7.222], [5.261, 2.635, 6.712], [10.204, 0.281, 11.053], [9.355, 0.16, 6.478], [1.267, 4.969, 6.492], [10.402, 2.577, 6.403], [9.43, 6.233, 8.878], [3.481, 10.419, 5.693], [10.253, 1.352, 8.652], [1.787, 10.376, 9.456], [5.499, 6.644, 9.372], [2.72, 5.62, 6.172], [7.222, 1.797, 15.076], [9.589, 4.334, 10.793], [6.047, 1.795, 9.132], [5.507, 9.002, 10.622], [1.556, 2.626, 12.335], [7.583, 8.795, 5.893], [6.082, 9.27, 6.358], [6.304, 1.659, 10.712], [4.871, 9.862, 11.833], [9.182, 7.706, 9.443], [2.229, 6.995, 5.408], [8.967, 9.138, 12.554], [9.071, 9.065, 6.549], [2.196, 9.582, 5.123], [8.73, 2.313, 15.534], [1.453, 8.596, 7.448], [3.56, 4.339, 5.505], [7.778, 7.811, 10.21], [3.37, 10.364, 7.333], [10.417, 7.972, 10.549], [4.518, 7.212, 8.23], [3.714, 2.834, 6.192], [0.98, 8.614, 13.137], [8.136, 4.25, 12.995], [2.081, 0.957, 14.608], [6.63, 3.65, 12.822], [1.548, 5.513, 15.144], [0.667, 0.968, 9.937], [6.381, 3.179, 11.298], [3.457, 1.497, 5.262], [0.253, 9.884, 20.851], [3.758, 2.11, 21.059], [0.568, 1.127, 18.298], [5.58, 10.242, 17.207], [3.527, 1.028, 17.981], [7.256, 0.638, 22.44], [6.674, 5.401, 16.796], [7.252, 9.884, 20.852], [5.163, 3.384, 19.102], [4.54, 6.42, 18.045], [1.998, 3.434, 19.2], [5.504, 7.045, 22.87], [8.146, 6.516, 16.338], [3.756, 0.637, 22.438], [9.257, 1.999, 17.617], [7.355, 9.668, 18.423], [5.678, 6.676, 13.796], [2.004, 8.476, 21.335], [9.005, 3.229, 21.355], [9.003, 4.603, 22.824], [2.006, 1.788, 22.875], [1.027, 6.888, 16.736], [5.505, 8.475, 21.335], [0.175, 9.685, 18.666], [2.08, 2.307, 17.493], [3.098, 4.307, 14.833], [5.263, 9.953, 15.108], [3.667, 4.829, 18.783], [5.432, 1.841, 17.866], [7.254, 5.895, 22.45], [3.754, 5.895, 22.449], [5.781, 8.611, 19.208], [9.004, 7.044, 22.87], [5.503, 9.849, 22.802], [5.66, 9.477, 13.213], [2.002, 4.603, 22.824], [5.506, 3.227, 21.356], [2.751, 7.823, 16.437], [9.094, 0.006, 17.281], [3.458, 3.848, 16.985], [0.254, 5.894, 22.448], [5.535, 4.623, 13.509], [3.753, 4.635, 20.87], [0.255, 0.638, 22.438], [9.006, 8.756, 19.238], [5.152, 8.098, 15.588], [0.275, 3.373, 17.136], [0.254, 4.636, 20.868], [5.504, 4.603, 22.824], [7.255, 4.637, 20.869], [1.874, 8.685, 19.153], [0.255, 2.113, 21.06], [9.007, 9.848, 22.803], [2.003, 7.044, 22.868], [0.504, 0.776, 15.084], [3.755, 7.358, 21.053], [0.254, 7.358, 21.052], [9.005, 8.474, 21.335], [3.478, 7.514, 13.77], [9.144, 3.28, 19.16], [2.006, 3.227, 21.355], [9.006, 1.787, 22.877], [7.254, 7.358, 21.052], [7.257, 2.113, 21.061], [3.285, 10.472, 15.04], [7.293, 1.278, 18.414], [0.157, 4.619, 18.769], [5.508, 1.787, 22.877], [2.006, 9.85, 22.803], [9.751, 6.008, 17.642], [4.357, 5.826, 15.41], [3.75, 9.883, 20.85], [5.26, 5.904, 16.759], [10.379, 5.669, 12.921], [2.549, 3.753, 12.952], [10.036, 7.027, 15.217], [3.698, 7.382, 15.324], [1.304, 7.017, 10.562], [9.373, 9.402, 15.096], [9.901, 1.875, 14.27], [6.673, 2.247, 13.642], [0.362, 8.776, 16.866], [9.081, 0.909, 13.428], [3.892, 8.833, 18.167], [0.336, 6.099, 14.249], [7.466, 6.92, 14.493], [2.432, 2.382, 15.371], [7.812, 8.371, 16.826], [10.337, 8.556, 12.033], [6.017, 2.297, 16.053]]}, "structure_after_r2SCAN": {"cell_angstrom": [10.5, 10.5, 28.0], "elements": "Si O O O O Si O Si O O O O O O O O Si O O O O Si Si O Si Si Si Si O O O O O O O O O Si O O O Si Si O O O Si O Si Si Si Si O O Si O O O O O O O Si Si O O Si Si O Si O O O O O O O Hf O O O O O O Hf Hf Hf Hf Hf Hf Hf O O Hf Hf Hf Hf Hf Hf Hf Hf Hf Hf O O O O O Hf O O O Hf O O Hf O O O O O O O O O O O O O Hf O O Hf O O O O O Hf O O O O O Be O O O Be Be Th Be O O O Th Be O O O Be O", "tags": "000001100110010111111111100010001000000110111110011101001001010011111110221112121112121112222121111112212212211121221112221222122211222211122112111111111111111111", "positions_angstrom": [[9.438, 1.567, 7.259], [3.667, 6.087, 7.418], [10.252, 8.343, 5.638], [7.912, 2.169, 7.411], [0.241, 3.894, 8.54], [2.474, 8.378, 12.58], [1.63, 6.014, 18.233], [0.986, 3.529, 7.166], [6.335, 0.138, 7.173], [6.018, 6.83, 11.897], [5.066, 0.96, 11.437], [3.45, 8.221, 8.941], [4.907, 9.695, 5.281], [1.317, 2.305, 10.721], [9.073, 8.654, 8.137], [1.886, 1.344, 13.005], [9.512, 4.461, 12.355], [7.649, 0.92, 11.076], [1.19, 5.633, 10.086], [7.068, 0.341, 15.081], [3.275, 9.704, 12.052], [6.208, 7.568, 10.504], [8.848, 0.281, 11.951], [-0.079, 3.119, 12.973], [10.339, 5.043, 9.555], [6.342, 1.71, 7.528], [2.511, 9.424, 8.351], [1.383, 8.343, 5.842], [2.425, 7.359, 11.395], [2.467, 2.821, 7.289], [5.47, 8.047, 7.222], [5.261, 2.635, 6.712], [10.207, 0.312, 11.049], [9.355, 0.16, 6.478], [1.267, 4.969, 6.492], [10.402, 2.577, 6.403], [9.43, 6.233, 8.878], [3.481, 10.419, 5.693], [10.253, 1.352, 8.652], [1.789, 10.391, 9.451], [5.497, 6.646, 9.368], [2.72, 5.62, 6.172], [7.082, 1.976, 15.021], [9.468, 4.319, 10.757], [6.003, 1.818, 9.116], [5.513, 9.038, 10.59], [1.476, 2.736, 12.291], [7.583, 8.795, 5.893], [6.082, 9.27, 6.358], [6.274, 1.748, 10.694], [4.851, 9.895, 11.789], [9.172, 7.705, 9.437], [2.229, 6.995, 5.408], [8.902, 9.236, 12.502], [9.071, 9.065, 6.549], [2.196, 9.582, 5.123], [8.605, 2.466, 15.45], [1.453, 8.596, 7.448], [3.56, 4.339, 5.505], [7.767, 7.811, 10.196], [3.37, 10.364, 7.333], [10.389, 7.989, 10.544], [4.518, 7.212, 8.23], [3.714, 2.834, 6.192], [0.933, 8.725, 13.062], [8.02, 4.356, 12.959], [1.963, 1.11, 14.587], [6.502, 3.786, 12.766], [1.406, 5.682, 15.062], [0.676, 0.992, 9.929], [6.286, 3.285, 11.241], [3.457, 1.497, 5.262], [0.053, 10.124, 20.789], [3.558, 2.35, 20.997], [0.385, 1.326, 18.236], [5.397, 10.465, 17.127], [3.342, 1.23, 17.93], [7.056, 0.878, 22.378], [6.493, 5.618, 16.746], [7.052, 10.124, 20.79], [4.985, 3.589, 19.05], [4.347, 6.624, 17.996], [1.808, 3.642, 19.137], [5.304, 7.285, 22.808], [7.976, 6.708, 16.306], [3.556, 0.876, 22.376], [9.084, 2.206, 17.566], [7.162, 9.888, 18.368], [5.553, 6.84, 13.762], [1.804, 8.715, 21.273], [8.805, 3.468, 21.293], [8.803, 4.842, 22.762], [1.806, 2.028, 22.813], [0.859, 7.057, 16.647], [5.305, 8.715, 21.273], [-0.024, 9.882, 18.602], [1.896, 2.502, 17.444], [2.97, 4.475, 14.778], [5.139, 10.073, 15.06], [3.49, 5.032, 18.721], [5.248, 2.072, 17.786], [7.054, 6.134, 22.388], [3.554, 6.135, 22.387], [5.581, 8.853, 19.145], [8.804, 7.284, 22.808], [5.303, 10.089, 22.74], [5.575, 9.449, 13.195], [1.802, 4.842, 22.762], [5.306, 3.467, 21.294], [2.566, 8.008, 16.357], [8.909, 0.211, 17.234], [3.31, 4.016, 16.934], [0.054, 6.134, 22.386], [5.419, 4.763, 13.47], [3.553, 4.875, 20.808], [0.055, 0.878, 22.376], [8.805, 8.98, 19.184], [4.999, 8.255, 15.638], [0.094, 3.575, 17.066], [0.054, 4.876, 20.806], [5.304, 4.843, 22.762], [7.055, 4.877, 20.807], [1.684, 8.906, 19.088], [0.055, 2.353, 20.998], [8.807, 10.087, 22.741], [1.803, 7.284, 22.806], [0.394, 0.922, 15.067], [3.555, 7.598, 20.991], [0.054, 7.598, 20.99], [8.805, 8.714, 21.273], [3.418, 7.688, 13.737], [8.964, 3.49, 19.099], [1.806, 3.467, 21.293], [8.806, 2.027, 22.815], [7.054, 7.598, 20.99], [7.057, 2.352, 20.999], [3.183, 10.637, 15.009], [7.096, 1.494, 18.352], [-0.026, 4.823, 18.706], [5.308, 2.027, 22.815], [1.806, 10.09, 22.741], [9.578, 6.218, 17.59], [4.205, 5.992, 15.369], [3.55, 10.123, 20.788], [5.09, 6.146, 16.713], [10.242, 5.771, 12.851], [2.445, 3.88, 12.901], [9.874, 7.184, 15.132], [3.564, 7.536, 15.294], [1.24, 6.993, 10.625], [9.2, 9.568, 15.066], [9.798, 2.003, 14.226], [6.536, 2.371, 13.574], [0.164, 8.947, 16.806], [9.002, 1.006, 13.386], [3.698, 9.054, 18.092], [0.19, 6.254, 14.171], [7.324, 7.156, 14.465], [2.292, 2.552, 15.318], [7.653, 8.569, 16.777], [10.283, 8.663, 11.987], [5.921, 2.549, 16.005]]}, "run_times": ["melt and quench of 2 cells with the learned potential PET-MAD, 64 runs (162 atoms): 2,350 to 7,315 s each on 4 vCPUs (AMD EPYC, Intel Xeon).", "r²SCAN relaxation, 128 runs (162 atoms): 141 to 1,270 s each on 16 vCPUs (AMD EPYC, Intel Xeon).", "HSE06 single point, 4 runs (162 atoms): 645 to 1,052 s each on 16 vCPUs (AMD EPYC, Intel Xeon)."]}